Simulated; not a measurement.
{"formula": "Ta3Ge", "space_group": "P4_2/n", "property": "lattice thermal conductivity", "of": {"temperature_K": 600}, "method": {"name": "the phonons' Boltzmann equation with three-phonon, four-phonon and isotope scattering but none by electrons, and wave-like tunnelling between branches, on forces from r²SCAN", "program": "The DFT code, phono3py 4.13 and FourPhonon 1.3, with our own scripts for the force constants", "known_error": "In our test on six metals, against the lattice's part in published calculations that have the electrons' scattering, three came within 15% and three were about 2 to 4 times too high, and four carbides and nitrides that we checked for their high values were 4 to 9 times too high."}, "notes": ["The conductivity is a mean over directions, for the perfect lattice as it is at 0 K, whether or not that survives to this temperature.", "The force constants were fitted to the forces in 46 randomly displaced supercells, without the long-range forces of Born charges, which need a gap.", "In r²SCAN the crystal has no gap, or one of under 0.1 eV. Heat that electrons carry, which is most of a good metal's, is left out, and so is their scattering of phonons. In our test, InAs, InSb and black phosphorus, whose calculated gaps are under 0.1 eV, came within 13% of their measured conductivities. Cu, TiC and θ-TaN came within 15% of the lattice's part in published calculations that have that scattering, but W was 4 times as high. Al was about 2 to 3.5 times as high as published even without it. TiN, HfN, TaC and NbC, which were checked for their high values, were 4 to 9 times as high as published lattice parts.", "The strongest bonds set the cubic forces' share, which says little of a loosely held atom.", "The carriers' medians are weighted by the heat that each mode carries, and that of the free path needn't be the product of the other two. These medians follow whichever modes still carry the heat, so more scattering can raise them.", "Branches are counted from the lowest at each wavevector.", "The phonons' mesh has 225 wavevectors, and a listed mode's share of the heat is that of all its equivalent wavevectors together. The modes nearest Γ also stand for the longer waves that the mesh misses, so their shares, and those of the lowest frequencies, depend on the mesh.", "Tunnelling between branches is in the conductivity, and is left out of the shares of the heat and of the medians.", "The grains' walls are taken to scatter every phonon. The values by axis within one grain have the bulk crystal's tunnelling.", "An element's sites are numbered in the order in which the structure lists them.", "The heat capacity and the diffusivity too are the vibrations' alone.", "The supercells' electrons are smeared by 0.2 eV, which weakens any anomaly that comes from the Fermi surface.", "Wavevectors q are in the reciprocal axes of the conventional cell.", "The values leave out spin–orbit coupling."], "caution": "Some of these results are doubtful; see the notes after them.", "values": {"conductivity_W_per_m_K": 3.6, "conductivity_by_axis_W_per_m_K": {"a": 3.3, "b": 3.3, "c": 4.0}, "isotopically_pure_conductivity_W_per_m_K": 3.6, "conductivity_in_100_nm_grains_W_per_m_K": 2.5, "conductivity_by_axis_within_one_100_nm_grain_W_per_m_K": {"a": 2.3, "b": 2.3, "c": 3.0}, "frequency_below_which_heat_is_carried_in_100_nm_grains_cm-1": {"50%": 58, "90%": 110}, "percent_of_heat_by_the_lowest_three_branches_in_100_nm_grains": 51, "lattice_thermal_diffusivity_mm2_per_s": 1.5, "isochoric_heat_capacity_MJ_per_m3_K": 2.37, "heat_carriers": {"median_free_path_nm": 28, "median_speed_km_per_s": 2.2, "median_lifetime_ps": 13, "percent_of_heat_capacity_that_carries_half_the_heat": 0.86}, "frequency_below_which_heat_is_carried_cm-1": {"50%": 49, "90%": 99}, "percent_of_heat_by_frequency_cm-1": {"0 to 20": 8, "20 to 40": 28, "40 to 60": 27, "60 to 80": 19, "80 to 100": 8, "100 to 120": 5, "120 to 140": 3, "over 140": 3}, "percent_of_heat_by_branch": {"1": 18, "2": 18, "3": 26, "4": 6, "5": 6, "6": 3, "7 to 96": 23}, "modes_that_carry_the_most_heat": [{"branch": 3, "at": "q = (1/5, 0, 0)", "equivalent_wavevectors": 4, "frequency_cm-1": 29, "speed_km_per_s": 4.4, "lifetime_ps": 53, "percent_of_heat": 7.3}, {"branch": 3, "at": "q = (1/5, 0, 1/9)", "equivalent_wavevectors": 8, "frequency_cm-1": 43, "speed_km_per_s": 4.2, "lifetime_ps": 23, "percent_of_heat": 5.4}, {"branch": 3, "at": "q = (1/5, 1/5, 1/9)", "equivalent_wavevectors": 8, "frequency_cm-1": 53, "speed_km_per_s": 4.0, "lifetime_ps": 17, "percent_of_heat": 3.2}, {"branch": 1, "at": "q = (1/5, 0, 1/9)", "equivalent_wavevectors": 8, "frequency_cm-1": 22, "speed_km_per_s": 2.3, "lifetime_ps": 34, "percent_of_heat": 2.4}, {"branch": 2, "at": "q = (1/5, 0, 0)", "equivalent_wavevectors": 4, "frequency_cm-1": 17, "speed_km_per_s": 2.7, "lifetime_ps": 46, "percent_of_heat": 2.4}, {"branch": 2, "at": "q = (1/5, 0, 1/9)", "equivalent_wavevectors": 8, "frequency_cm-1": 24, "speed_km_per_s": 2.5, "lifetime_ps": 28, "percent_of_heat": 2.3}, {"branch": 3, "at": "q = (0, 0, 1/9)", "equivalent_wavevectors": 2, "frequency_cm-1": 32, "speed_km_per_s": 4.3, "lifetime_ps": 31, "percent_of_heat": 2.3}, {"branch": 3, "at": "q = (1/5, 1/5, 0)", "equivalent_wavevectors": 4, "frequency_cm-1": 44, "speed_km_per_s": 4.5, "lifetime_ps": 19, "percent_of_heat": 2.3}], "heat_capacity_weighted_anharmonic_linewidth_percent_of_frequency": 1.1, "cubic_forces_at_classical_thermal_displacements_percent_of_harmonic": 16, "four_phonon_percent_of_heat_carrying_phonons_scattering": 5, "tunnelling_percent_of_conductivity": 8}, "structure": {"origin_choice": 2, "cell": {"a": 10.254, "c": 5.249}, "sites": [["Ta", "8g", 0.0375, 0.562, 0.2349], ["Ta", "8g", 0.1007, 0.2323, 0.03], ["Ta", "8g", 0.151, 0.6647, 0.7169], ["Ge", "8g", 0.0463, 0.2213, 0.5336]], "relaxed_in": "r²SCAN", "starting_structure": "a calculated one from the Materials Project"}, "ground_state": {"method": "r²SCAN", "program": "dft", "energy_above_hull_meV_per_atom": 0, "magnetic_order": "none"}, "notes_on_the_results": {"notes": ["Its phonons live so long that scattering by electrons, which is left out, may well dominate. So the conductivity may be several times too high, and fall too fast with temperature.", "The conductivity would be 5% higher without four-phonon scattering, and unchanged in the relaxation-time approximation.", "Our own correction for the longest sound waves, which phono3py's mesh samples poorly, gives 13% of the conductivity.", "Tunnelling isn't calculated again for the mean values without four-phonon scattering, with one isotope of each element and in grains, but is held at 0.28 W/(m K).", "By the fitted force constants, the lowest optical mode at Γ is 66 cm⁻¹, moving the atoms mostly along c, with 88% of its kinetic energy on Ta (36% on Ta2 and 31% on Ta1) and 12% on Ge; and the lowest mode of the waves that double the cell, at X, is 38 cm⁻¹, moving the atoms mostly along c, with 88% of its kinetic energy on Ta (32% on Ta3 and 30% on Ta2) and 12% on Ge. Under 40 cm⁻¹ the fit can be off by tens of cm⁻¹, and can hide a weak instability.", "A separate calculation of its harmonic spectrum, by frozen waves, found no imaginary mode at its own wavevectors.", "The remaining notes are on the crystal's structure and ground state.", "Only estimates put some other structures of this formula higher, so one may still be lower. They rest partly on a stored DFT result in the DFT code's r²SCAN+rVV10, shifted by a fit to the scale of the DFT code's r²SCAN, and partly on a structure that a learned potential relaxed, and DFT didn't."]}, "run_times": {"this_property": ["Drawing of randomly displaced supercells: 2 s on 4 vCPUs (AMD EPYC).", "r²SCAN single point, 50 runs: from 98 s (160 atoms, 2×2×2 k-mesh) to 8.3 min (160 atoms, 12 k-points) on 16 vCPUs, summing to 3.2 h.", "phono3py and FourPhonon, phonon Boltzmann transport with three-phonon scattering and randomly sampled four-phonon processes, after a fit of force constants to given forces (32 atoms, 225 three-phonon q-points): 6.1 min on 16 vCPUs (Intel Xeon).", "Together these used 53 vCPU-hours."]}}